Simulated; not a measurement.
{"formula": "Sr2MnSbSe5", "space_group": "Cmc2_1", "property": "Mössbauer parameters", "of": {"nucleus": "121Sb"}, "method": {"name": "r²SCAN+rVV10", "program": "dft", "known_error": "In our tests its isomer shifts missed 16 measured ones by 0.5 mm/s on average, and its quadrupole couplings missed 83 measured ones of various elements, three of them Sb's, by 10% in the median."}, "notes": ["The parameters are for atoms at rest. Velocities are for the γ ray of 37.13 keV. The coupling is eQVzz, for the ground level's tabulated quadrupole moment Q of −543 mb (Stone, IAEA, INDC(NDS)-0833, 2021).", "The hyperfine field rests on the calculated magnetic order, leaves out its orbital and dipolar parts, and isn't given as a value. At Sb in Pd₂MnSb it was 15% too large (Phys. Rev. C 13, OSTI 7362589).", "The isomer shift is against InSb, from the density at the nucleus by a straight line that is fitted to the measured shifts of 16 sites. In our tests that line put InSb itself at +0.47 mm/s, and not at zero. How well it ranks similar crystals hasn't been tested.", "Spin–orbit coupling is left out, which can move the gradients at and beside Sb. In our tests it moved some heavy elements' by next to nothing, and Bi's in Bi₂Se₃ by over half.", "The gradients are those of the magnetic state, whose order, uneven filling of the orbitals or slight distortion can give a site a gradient or an asymmetry that the structure's symmetry forbids.", "The remaining notes are on the crystal's structure and ground state.", "Without a U, r²SCAN+rVV10 can turn an insulating sulfide or selenide with moments into a metal, as r²SCAN did GaV₄S₈ in our tests, though most such metals had no gap in HSE06 either.", "r²SCAN+rVV10 can give a metal moments that are too large, or that the real one lacks, and can choose the wrong order."], "caution": "The crystal's structure or ground state is in some doubt; see the notes after the results.", "structure": {"cell": {"a": 4.148, "b": 18.08, "c": 12.759}, "sites": [["Sr", "4a", 0, 0.1112, 0], ["Sr", "4a", 0, 0.1264, 0.3562], ["Mn", "4a", 0, 0.4479, 0.2638], ["Sb", "4a", 0, 0.2048, 0.6544], ["Se", "4a", 0, 0.026, 0.6688], ["Se", "4a", 0, 0.2853, 0.0049], ["Se", "4a", 0, 0.3138, 0.3166], ["Se", "4a", 0, 0.3493, 0.676], ["Se", "4a", 0, 0.4912, 0.9311]], "relaxed_in": "r²SCAN+rVV10", "starting_structure": "a calculated one from the Alexandria database"}, "values": {"sites": {"Sb": {"isomer_shift_mm_per_s": -6.68, "quadrupole_coupling_mm_per_s": 4.88, "Vzz_1e21_V_per_m2": -11.1, "asymmetry": 0.0, "Vzz_axis": "towards a neighbouring Se", "contact_hyperfine_field_T": null}}}, "ground_state": {"method": "r²SCAN+rVV10", "program": "dft", "energy_above_hull_meV_per_atom": 59, "magnetic_order": "ferromagnetic", "kind_of_order_is_decided_in_this_method": false}, "notes_on_the_results": {"notes": ["At Sb the calculation gives a contact hyperfine field of −71.7 T, counted as positive along the crystal's net spin moment.", "By Löwdin's projections, Sb's valence shell holds 1.87 s and 2.43 p electrons, of which the p orbital along the axis of Vzz holds 0.85 electrons, and the two across it 0.79 each on average. These counts move charge from anions to cations, so they compare only between sites with like neighbours, and to about 0.03 electron. In our tests an imbalance of under 0.2 electron followed the gradient poorly. In a few test crystals an s electron was worth about −19 mm/s of shift, and a p electron +1.", "The remaining notes are on the crystal's structure and ground state.", "The magnetic order is undecided, since the lowest states are too close to rank with confidence."]}, "run_times": {"this_property": ["r²SCAN+rVV10 single point with electric field gradients, 2 runs (18 atoms, spin-polarised): 2.7 min (180 k-points) and 3.8 min (432 k-points) on 16 vCPUs (AMD EPYC).", "r²SCAN+rVV10 single point (18 atoms, 192 k-points, spin-polarised): 3.0 min on 16 vCPUs (AMD EPYC).", "Together these used 2.5 vCPU-hours."]}}